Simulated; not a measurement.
{"formula": "YbCu4Al8", "space_group": "I4/mmm", "property": "optical response and colour of a metal", "method": {"name": "r²SCAN", "program": "dft", "known_error": "In our tests on 21 metals, its reflectance near 633 nm missed the measured one by 4 percentage points in the median, but by 19 to 28 in copper, TiN and AuAl₂, and in an earlier test by 38 in VN."}, "notes": ["The spectrum is that of independent particles, without local fields or spin–orbit coupling. The free electrons' damping isn't calculated, but taken as 0.1 eV. The transitions between bands are smeared by 0.1 eV, and their lifetimes, which would smooth peaks and dips, are left out.", "A reflectance is a flat surface's at normal incidence, and the colour is that of its mirror reflection in daylight. They and ε are means over polarisations. The film is free-standing and has that mean ε, and the sunlight is AM1.5G. The sphere is far smaller than the wavelength, and a value for a range is a mean over photon energy. The dip is the lowest clear local minimum from 390 to 750 nm, and its place is only rough.", "r²SCAN puts the filled d bands of Cu too high, so any transitions from them begin too low, in a true metal by some tenths of an eV. Correlation, which makes the electrons of a narrow f band heavier, is left out, so the real plasma energies are probably lower. r²SCAN misplaces the f levels of Yb, so the transitions from or to them are unreliable.", "The lowest plasmon is taken as the first energy at which ε₁ rises through zero with an ε₂ under 2, or under 5 if that zero is sharp. The strongest peak of energy loss can lie far higher. Over 8 eV ε₁ often grazes zero, so the plasmon can be many eV wide, and another zero could have counted. Its energy hasn't been tested against measurement.", "The remaining notes are on the crystal's structure and ground state.", "r²SCAN binds trivalent Yb too weakly, by about 0.6 eV for each Yb atom beyond its usual error, and divalent YbCl₂ by 0.4, in our tests against measurement. It also puts Yb's filled 4f levels too high, which narrows the gap of a compound of divalent Yb or closes it."], "structure": {"cell": {"a": 8.73, "c": 5.078}, "sites": [["Yb", "2a", 0, 0, 0], ["Cu", "8f", 0.25, 0.25, 0.25], ["Al", "8i", 0.3472, 0, 0], ["Al", "8j", 0.2811, 0.5, 0]], "relaxed_in": "r²SCAN", "starting_structure": "a calculated one from the Materials Project"}, "values": {"unscreened_plasma_energy_of_free_electrons_eV": 4.37, "least_unscreened_plasma_energy_over_polarisations_eV": 4.17, "polarisation_of_plasmon_and_onset": "along c", "lowest_plasmon_eV": 16.35, "interband_onset_eV": null, "reflectance_percent": {"450 nm": 70, "550 nm": 65, "633 nm": 64, "650 nm": 64}, "permittivity_at_633_nm": {"ε1": -3.4, "ε2": 35}, "dip_in_reflectance": {"wavelength_nm": 620, "reflectance_percent": 64}, "interband_ε2": {"0.5 eV": 89, "0.75 eV": 59, "1 eV": 55, "1.25 eV": 47, "1.5 eV": 39, "2 eV": 34, "3 eV": 21, "5 eV": 6.1}, "plasmonic_quality_−ε1/ε2_at_633_nm": 0.1, "colour_CIELAB": {"L*": 84, "a*": 1, "b*": -3, "C*": 4}, "sunlight_absorbed_by_an_opaque_piece_percent": 33, "daylight_through_a_10_nm_film_percent": 12, "width_of_hyperbolic_range_eV": 0.0, "absorption_of_a_small_sphere_in_water_um2_per_um3": {"400 to 700 nm": 8.3, "700 to 1350 nm": 3.3}, "mean_interband_ε2_from_800_to_2500_nm": 55}, "ground_state": {"method": "r²SCAN", "program": "dft", "energy_above_hull_meV_per_atom": 0, "magnetic_order": "none"}, "notes_on_the_results": {"notes": ["The free electrons' plasma energy is 4.37 eV (4.2 across c and 4.8 along c). The plasmon is given for light polarised along c, where the crystal conducts best. That polarisation's ε₁ first rises through zero at 1.49 eV, but with an ε₂ of 39 that is too damped to count as a plasmon. The lowest zero that is sharp, or has little loss, is the plasmon at 16.35 eV.", "For light polarised along c, the ε₂ of the transitions between bands is already over 1 at 0.3 eV, the lowest energy that is looked at, so no onset is given. A clear window, in which it stays under 1 just above the plasmon, is looked for only where the plasmon lies under 5 eV.", "At 633 nm, depending on the polarisation, it reflects 63% across c and 66% along c, a contrast of 3 points.", "The absorption of a small sphere of it in water has no strong, clear peak between 0.5 and 5 eV, but rises to 77 μm² per μm³ by 5 eV. The sphere's plasmon needs ε₁ near −3.5 and a small ε₂.", "From 0.86 eV to 1.11 eV, ε₁ is negative for one polarisation and positive for another, and that is the widest of several such stretches. But to count as hyperbolic it has to be larger in size than ε₂ in both, and no such range is 0.05 eV wide. Within that stretch it comes nearest at 0.96 eV, where ε is 1.8 + 58i across c and −5.0 + 59i along c.", "The remaining notes are on the crystal's structure and ground state.", "Spin–orbit coupling takes the ground state's density of states at the Fermi level from 0.24 to 0.31 per eV per atom."]}, "run_times": {"this_property": ["r²SCAN single point with independent-particle optics (13 atoms, 320 k-points, 65 empty bands): 22 min on 4 vCPUs (AMD EPYC)."]}}